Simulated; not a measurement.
{"formula": "ZrRh4Al5", "space_group": "P4/mmm", "property": "Bader charges", "method": {"name": "r²SCAN, with Bader's analysis of the density", "program": "our DFT code", "known_error": "In our tests on over 100 crystals, our DFT code's and VASP's mean charges of an element differed by 0.01 e in the median, and by about 0.3 e at most, in perchlorates, where our DFT code's match a calculation with all the electrons."}, "notes": ["Sites are numbered by element in the order of the structure's list, and are given only where an element's atoms differ by 0.05 e or more.", "A Bader charge is not an oxidation state: in a salt it's usually smaller, and in an alloy it also counts how the atoms share the space.", "Our own script averages the atoms' charges, and gives any maximum of the density on a bond between two like atoms of a non-metal or metalloid to those atoms.", "Electrons between the atoms, as in an electride, count as an atom's unless the density has a maximum there."], "structure": {"cell": {"a": 2.979, "c": 16.152}, "sites": [["Zr", "1a", 0, 0, 0], ["Rh", "2g", 0, 0, 0.2228], ["Rh", "2g", 0, 0, 0.4079], ["Al", "1d", 0.5, 0.5, 0.5], ["Al", "2h", 0.5, 0.5, 0.1303], ["Al", "2h", 0.5, 0.5, 0.3142]], "relaxed_in": "r²SCAN", "starting_structure": "a calculated one from the Alexandria database"}, "values": {"mean_charges_e": {"Zr": 0.73, "Rh": -2.18, "Al": 1.6}, "charges_of_unlike_sites_e": {"Rh1": -2.31, "Rh2": -2.06, "Al1": 2.09, "Al2": 0.88, "Al3": 2.08}, "mean_basin_volumes_Å3": {"Zr": 17.2, "Rh": 22.2, "Al": 7.5}}, "ground_state": {"method": "r²SCAN", "program": "our DFT code", "energy_above_hull_meV_per_atom": 26, "magnetic_order": "none"}, "run_times": {"this_property": ["Our DFT code, r²SCAN single point with Bader charges (10 atoms, 576 k-points): 19 s on 4 vCPUs (AMD EPYC)."]}}